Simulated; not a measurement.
{"series": "Decomposition of AlH(CH3)(L) in the gas", "what_changes": "the ligand L", "about": "These values are gathered from the members' own records, and the series may have further members that aren't given here. A pair of members is compared in the methods that have both. The methods disagree on it if two put it in opposite orders, each by more than any stated margin, and it's otherwise too close to tell if one is within that margin. Signs are counted likewise. A percentage is null where the mean size is within the margin. Agreement between methods doesn't show that they're right.", "quantities": [{"quantity": "log10 of the forward rate per second of the first step of decomposition, or of a ceiling on it, at 300 °C", "methods_and_checks": ["Single points in Gaussian bases in the DFT code, on PBE0-D3(BJ) structures, for the single steps that a search with the learned potential OrbMol-v2 found likeliest. Saddles have transition-state theory's rates, and bonds that break without one a ceiling, from rejoining at every collision. The rates are for 10 Pa of the vapour in 100 Pa of N2, and are forward ones alone, so less is lost where the products rejoin. Surfaces, chains and routes of several steps aren't counted, and can be far faster. Against 5 measured rates of silanes' and aluminium alkyls' eliminations at high pressure, the rates were off by a mean factor of 18.1 in ωB97M-V, 19.8 in PBE0-D3(BJ) and 86.0 in r²SCAN-D4. As free-energy barriers, in ωB97M-V, 8 differences between them of over 0.2 eV (0.68 on average) were 29% off, and 100% had the right sign. So ωB97M-V missed our pass mark (tenfold, with differences under 50% off and 85% right in sign). No transition metal's rate was checked, nor the slowing at low pressure."], "members": [{"member": "AlH(CH3)Br", "note": "In ωB97M-V at 300 °C the fastest is AlH(CH3)Br → Al(CH3) + HBr, which has the rate of its saddle. It's for single molecules, with no oligomer counted.", "ωB97M-V": -12.6, "PBE0-D3(BJ)": -10.7, "r²SCAN-D4": -10.8, "ωB97M(2)": -13.1, "CCSD(T)": -12.4}, {"member": "AlH(CH3)Cl", "note": "In ωB97M-V at 300 °C the fastest is AlH(CH3)Cl → Al(CH3) + HCl, which has the rate of its saddle. It's for single molecules, with no oligomer counted. Its own record has doubts.", "ωB97M-V": -14.1, "PBE0-D3(BJ)": -12.3, "r²SCAN-D4": -12.1, "ωB97M(2)": -14.4, "CCSD(T)": -13.9}, {"member": "AlH(CH3)F", "note": "In ωB97M-V at 300 °C the fastest is AlH(CH3)F → AlHF + CH3, which has only a ceiling. It's for single molecules, with no oligomer counted. Its own record has doubts.", "ωB97M-V": -15.4, "PBE0-D3(BJ)": -13.5, "r²SCAN-D4": -12.6, "ωB97M(2)": -15.0, "CCSD(T)": -14.6}, {"member": "AlH(CH3)I", "note": "In ωB97M-V at 300 °C the fastest is AlH(CH3)I → Al(CH3) + HI, which has the rate of its saddle. It's for single molecules, with no oligomer counted. Its own record has doubts.", "ωB97M-V": -11.1, "PBE0-D3(BJ)": -9.1, "r²SCAN-D4": -9.7, "ωB97M(2)": -11.4, "CCSD(T)": -10.5}], "agreement": {"margin": 0.5, "all methods": {"on_each_member's_sign": {"agree": 4, "disagree": 0}, "on_each_pair's_order": {"agree": 5, "disagree": 0, "too_close_to_tell": 1}}, "PBE0-D3(BJ) against ωB97M-V": {"on_each_member's_sign": {"agree": 4, "disagree": 0}, "on_each_pair's_order": {"agree": 6, "disagree": 0}, "mean_difference": 1.9, "mean_absolute_difference_as_percent_of_the_mean_size": 14.3, "mean_absolute_difference_in_changes_between_members_as_percent_of_their_mean_size": 4.2}, "r²SCAN-D4 against ωB97M-V": {"on_each_member's_sign": {"agree": 4, "disagree": 0}, "on_each_pair's_order": {"agree": 5, "disagree": 0, "too_close_to_tell": 1}, "mean_difference": 2.0, "mean_absolute_difference_as_percent_of_the_mean_size": 15.0, "mean_absolute_difference_in_changes_between_members_as_percent_of_their_mean_size": 30.6}, "ωB97M(2) against ωB97M-V": {"on_each_member's_sign": {"agree": 4, "disagree": 0}, "on_each_pair's_order": {"agree": 6, "disagree": 0}, "mean_difference": -0.175, "mean_absolute_difference_as_percent_of_the_mean_size": 2.8, "mean_absolute_difference_in_changes_between_members_as_percent_of_their_mean_size": 18.8}, "CCSD(T) against ωB97M-V": {"on_each_member's_sign": {"agree": 4, "disagree": 0}, "on_each_pair's_order": {"agree": 6, "disagree": 0}, "mean_difference": 0.45, "mean_absolute_difference_as_percent_of_the_mean_size": 3.4, "mean_absolute_difference_in_changes_between_members_as_percent_of_their_mean_size": 15.3}}}]}